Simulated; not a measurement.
{"material": "amorphous Al₇₀B₂₅Zr₅ oxide", "nominal_atomic_percent": {"Al": 27.72, "B": 9.9, "O": 60.4, "Zr": 1.98}, "how_its_cells_were_made": "The learned potential PET-MAD-S 1.6 cooled 6 melts of about 101 atoms (starting temperature 3200 to 3600 K) at 89 to 99 K/ps, with its pressure corrected to DFT's, to 45% of their starting temperature, and then to 300 K in a few ps. VASP, in r²SCAN+rVV10 without spin, then relaxed each glass's atoms and volume at 0 K. Springs kept the hot anions from pairing. So fast a quench leaves more disorder than a real glass has, and the composition may really crystallise or unmix.", "cell": "Number 2 of 6. One cell's values scatter about the glass's.", "atoms_in_the_cell": {"Al": 28, "B": 10, "O": 61, "Zr": 2}, "structure": {"method": "A learned potential's quench, last relaxed in r²SCAN+rVV10 by our DFT code.", "cubic_cell_side_angstrom": 10.353, "positions_angstrom": {"Al": [[7.18, 0.0, 0.6], [8.65, 3.09, 0.51], [5.95, 6.82, 5.91], [5.73, 6.62, 2.92], [5.19, 9.31, 5.21], [9.45, 9.25, 9.33], [10.34, 1.93, 9.11], [1.39, 7.59, 0.22], [9.02, 7.61, 4.72], [4.05, 6.65, 0.63], [6.77, 9.12, 7.96], [5.97, 4.22, 5.59], [1.27, 7.38, 6.01], [2.25, 9.64, 4.46], [4.49, 3.34, 9.56], [7.23, 2.92, 3.18], [9.43, 6.97, 8.05], [2.44, 0.0, 1.42], [3.71, 6.08, 8.29], [6.5, 5.48, 8.65], [0.97, 2.25, 4.87], [1.39, 6.71, 2.95], [4.64, 9.12, 2.24], [9.44, 0.46, 4.07], [9.94, 9.12, 1.85], [0.47, 4.6, 6.74], [4.56, 0.04, 9.44], [3.44, 5.46, 5.32]], "B": [[2.13, 2.37, 7.46], [4.84, 3.99, 1.83], [4.31, 2.85, 6.57], [3.06, 9.31, 7.06], [0.5, 1.51, 1.52], [8.72, 3.12, 5.5], [9.27, 4.79, 9.13], [8.06, 0.79, 6.43], [1.8, 4.42, 3.25], [6.56, 0.42, 3.31]], "O": [[7.42, 6.32, 2.48], [5.18, 6.42, 9.32], [6.27, 3.9, 9.35], [10.14, 0.65, 2.34], [5.87, 0.35, 4.45], [1.67, 7.97, 4.37], [10.01, 6.39, 3.88], [2.58, 5.48, 3.77], [6.37, 5.38, 6.9], [8.67, 9.42, 0.6], [3.64, 4.32, 8.4], [0.95, 4.9, 2.31], [9.36, 9.02, 3.55], [9.31, 4.8, 0.2], [1.12, 9.37, 0.78], [5.66, 2.77, 6.81], [5.06, 8.19, 3.85], [10.16, 2.17, 0.51], [8.26, 8.35, 8.3], [5.22, 7.7, 1.44], [5.62, 3.31, 2.73], [4.07, 6.57, 6.59], [5.34, 5.68, 4.56], [8.41, 3.61, 2.16], [1.25, 2.95, 6.53], [3.14, 9.87, 2.97], [1.75, 5.68, 6.21], [0.13, 7.81, 9.25], [3.53, 9.71, 5.74], [7.69, 1.19, 3.21], [0.05, 5.23, 8.34], [5.02, 1.7, 9.16], [5.8, 8.49, 6.66], [6.22, 9.7, 9.57], [3.74, 9.66, 8.14], [8.26, 2.16, 6.61], [7.41, 3.51, 4.81], [0.04, 7.33, 1.57], [7.4, 7.3, 5.1], [4.1, 3.82, 5.61], [9.63, 0.46, 8.66], [9.9, 7.35, 6.35], [2.55, 7.2, 1.63], [2.75, 6.82, 9.61], [3.93, 9.98, 0.65], [1.92, 8.6, 7.04], [8.65, 10.33, 5.59], [4.12, 3.37, 0.87], [1.86, 3.2, 3.79], [9.57, 2.3, 4.6], [1.82, 1.59, 1.49], [1.02, 0.5, 4.73], [4.77, 5.38, 1.84], [7.51, 1.69, 0.13], [6.17, 10.16, 2.12], [1.66, 2.1, 8.68], [7.08, 0.39, 7.35], [8.98, 3.24, 8.91], [9.35, 4.25, 5.97], [3.36, 1.98, 7.01], [8.24, 5.74, 8.7]], "Zr": [[9.17, 5.62, 2.18], [7.0, 2.22, 8.43]]}}, "density": {"method": "The volume that VASP's r²SCAN+rVV10 gave after the learned potential's quench.", "known_error": "It was 4% from the measured density (root mean square) in 45 oxide glasses and dense films.", "g_per_cm3": 3.03}, "thermal_conductivity": {"method": "Calculated by the harmonic theory of Allen and Feldman, in r²SCAN+rVV10 without spin, by our plane-wave PAW DFT code. That relaxed the cell's atoms again at its volume, to 0.003 eV/Å, and found its force constants by perturbation theory, at 500 eV and Γ. They were interpolated to 4×4×4 wavevectors, with the long-ranged forces of the Born charges. A mode's diffusivity sums its couplings to the others by the heat flux, and we gave that sum's delta function a Gaussian's standard deviation of 1.6 meV, which is four spacings of the lower half of the modes. The modes have Bose–Einstein statistics, and the structure is frozen at every temperature. Anharmonicity, the long free paths of sound waves, any electrons' heat and a film's interfaces are left out.", "known_error": "It usually reads low, and it failed its check on films. For about 55 bulk oxide glasses at room temperature, it gave a median 0.8 of the measured value, and 0.65 to 1.1 for eight in ten. About a quarter of those were measured as diffusivities, which we multiplied by our own heat capacities. For 19 oxide and nitride films the median was 0.8 too, but that range was 0.5 to 1.6, and it predicted the changes between one laboratory's films no better than assuming none. In–Zn and In–Ga–Zn oxides read 0.45 to 0.75, and no oxide of Hf or Zr could be checked. Other temperatures are nearly unchecked, and the cold values can be much lower still, as Si₃N₄'s was at 100 K.", "cautions": ["Some of these results are doubtful; see the notes after them."], "at_300_k_w_per_m_k": 1.1, "along_x_y_and_z_at_300_k_w_per_m_k": [1.14, 1.0, 1.16], "by_temperature_w_per_m_k": {"100 K": 0.455, "150 K": 0.691, "200 K": 0.87, "250 K": 1.0, "300 K": 1.1, "400 K": 1.23, "500 K": 1.31, "600 K": 1.36}, "notes_on_the_results": {"cautions": ["In this cell, halving or doubling the Gaussian changes the value at 100 K by 10%."]}}, "dielectric_response": {"method": "Perturbation theory in r²SCAN+rVV10 by our DFT code, on a shifted 2×2×2 mesh, with the ions' part from the harmonic modes at Γ. One soft mode can dominate that part in a cell.", "known_error": "These weren't themselves checked against measurements. In 356 oxide cells both constants were a median 2% above those of a method in VASP, whose static constant erred by about 25% against measured oxides. That one was 1.6 to 1.8 times too high for five of nine films with much La or Zr, and only 0.4 to 0.6 of the four highest measured constants, those of Nb₂O₅, SrTa₂O₆, LaLuO₃ and a bismuth borate.", "electronic_dielectric_constant": 2.76, "static_dielectric_constant": 7.1, "mean_born_charges_e": {"Al": 2.77, "B": 2.27, "O": -1.79, "Zr": 4.54}}, "run_times": ["r²SCAN+rVV10 relaxation, perturbation theory with a field and Allen–Feldman sums in our DFT code (101 atoms): 377 s on 16 vCPUs (AMD EPYC)."]}